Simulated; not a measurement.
{"formula": "C15H11MnN12", "space_group": "P-1", "property": "electric field gradients and quadrupole couplings", "method": {"name": "r²SCAN+rVV10", "program": "dft", "known_error": "In our tests on 74 crystals, none a known magnet or with a U, 83 quadrupole couplings lay typically 10% from the measured ones, but small ones can be far off, and in four salts with nearly degenerate d orbitals Fe's Mössbauer splittings were mostly 1.6 to 3 times too large."}, "notes": ["The gradients are for atoms at rest. Vzz is the tensor's principal value of largest size. A coupling is the size of eQVzz/h, for the isotope's tabulated quadrupole moment Q (Stone, IAEA, INDC(NDS)-0833, 2021). A site's number counts its element's sites in the structure's order.", "The gradients are those of the magnetic state, whose order, uneven filling of the orbitals or slight distortion can give a site a gradient or an asymmetry that the structure's symmetry forbids. Where it makes a site's atoms differ, the largest is given. An NQR line leaves out the hyperfine field of that order, which would split it.", "Our tests had no ²H, and no ¹⁴N in a molecule. Where water or a CH₃, NH₃ or NH₄ group turns, a measured coupling is an average, and can be far smaller.", "The remaining notes are on the crystal's structure and ground state.", "r²SCAN makes azides too stable beside N₂. So an azide can seem stable though the real one would release energy by giving off N₂.", "Without a U, the gap in r²SCAN+rVV10 of a compound with moments on an open d shell can be several times too narrow.", "r²SCAN+rVV10 can choose the wrong magnetic order, or give one to a crystal that really has none."], "caution": "Some of these results are doubtful; see the notes after them.", "values": {"sites": {"Mn": {"Vzz_1e21_V_per_m2": 3.71, "asymmetry": 0.97, "Vzz_axis": "towards a neighbouring N", "isotope": "55Mn", "quadrupole_coupling_size_MHz": 29.6, "highest_NQR_line_MHz": 7.87}, "C1": {"Vzz_1e21_V_per_m2": 2.34, "asymmetry": 0.79}, "C2": {"Vzz_1e21_V_per_m2": 2.96, "asymmetry": 0.12}, "C3": {"Vzz_1e21_V_per_m2": 2.45, "asymmetry": 0.95}, "C4": {"Vzz_1e21_V_per_m2": 3.29, "asymmetry": 0.77}, "C5": {"Vzz_1e21_V_per_m2": 3.22, "asymmetry": 0.17}, "C6": {"Vzz_1e21_V_per_m2": 3.88, "asymmetry": 0.05}, "C7": {"Vzz_1e21_V_per_m2": 3.22, "asymmetry": 0.01}, "C8": {"Vzz_1e21_V_per_m2": 3.85, "asymmetry": 0.05}, "C9": {"Vzz_1e21_V_per_m2": 2.44, "asymmetry": 0.93}, "C10": {"Vzz_1e21_V_per_m2": 4.05, "asymmetry": 0.07}, "C11": {"Vzz_1e21_V_per_m2": 2.95, "asymmetry": 0.77}, "C12": {"Vzz_1e21_V_per_m2": 3.25, "asymmetry": 0.18}, "C13": {"Vzz_1e21_V_per_m2": 3.24, "asymmetry": 0.24}, "C14": {"Vzz_1e21_V_per_m2": 2.16, "asymmetry": 0.9}, "C15": {"Vzz_1e21_V_per_m2": 3.32, "asymmetry": 0.08}, "N1": {"Vzz_1e21_V_per_m2": 6.49, "asymmetry": 0.34, "isotope": "14N", "quadrupole_coupling_size_MHz": 3.21, "highest_NQR_line_MHz": 2.67}, "N2": {"Vzz_1e21_V_per_m2": -1.02, "asymmetry": 0.95, "isotope": "14N", "quadrupole_coupling_size_MHz": 0.503, "highest_NQR_line_MHz": 0.496}, "N3": {"Vzz_1e21_V_per_m2": -7.62, "asymmetry": 0.15, "isotope": "14N", "quadrupole_coupling_size_MHz": 3.76, "highest_NQR_line_MHz": 2.96}, "N4": {"Vzz_1e21_V_per_m2": 6.3, "asymmetry": 0.21, "isotope": "14N", "quadrupole_coupling_size_MHz": 3.11, "highest_NQR_line_MHz": 2.5}, "N5": {"Vzz_1e21_V_per_m2": -2.44, "asymmetry": 0.49, "isotope": "14N", "quadrupole_coupling_size_MHz": 1.21, "highest_NQR_line_MHz": 1.05}, "N6": {"Vzz_1e21_V_per_m2": -1.1, "asymmetry": 0.49, "isotope": "14N", "quadrupole_coupling_size_MHz": 0.546, "highest_NQR_line_MHz": 0.476}, "N7": {"Vzz_1e21_V_per_m2": -6.28, "asymmetry": 0.09, "isotope": "14N", "quadrupole_coupling_size_MHz": 3.1, "highest_NQR_line_MHz": 2.4}, "N8": {"Vzz_1e21_V_per_m2": -2.04, "asymmetry": 0.08, "isotope": "14N", "quadrupole_coupling_size_MHz": 1.01, "highest_NQR_line_MHz": 0.776}, "N9": {"Vzz_1e21_V_per_m2": -2.24, "asymmetry": 0.19, "isotope": "14N", "quadrupole_coupling_size_MHz": 1.11, "highest_NQR_line_MHz": 0.882}, "N10": {"Vzz_1e21_V_per_m2": -1.15, "asymmetry": 0.38, "isotope": "14N", "quadrupole_coupling_size_MHz": 0.566, "highest_NQR_line_MHz": 0.478}, "N11": {"Vzz_1e21_V_per_m2": 6.39, "asymmetry": 0.22, "isotope": "14N", "quadrupole_coupling_size_MHz": 3.16, "highest_NQR_line_MHz": 2.54}, "N12": {"Vzz_1e21_V_per_m2": -7.36, "asymmetry": 0.11, "isotope": "14N", "quadrupole_coupling_size_MHz": 3.64, "highest_NQR_line_MHz": 2.83}, "H1": {"Vzz_1e21_V_per_m2": 2.82, "asymmetry": 0.07, "isotope": "2H", "quadrupole_coupling_size_MHz": 0.195, "highest_NQR_line_MHz": 0.15}, "H2": {"Vzz_1e21_V_per_m2": 2.85, "asymmetry": 0.08, "isotope": "2H", "quadrupole_coupling_size_MHz": 0.197, "highest_NQR_line_MHz": 0.152}, "H3": {"Vzz_1e21_V_per_m2": 2.77, "asymmetry": 0.08, "isotope": "2H", "quadrupole_coupling_size_MHz": 0.191, "highest_NQR_line_MHz": 0.147}, "H4": {"Vzz_1e21_V_per_m2": 2.83, "asymmetry": 0.03, "isotope": "2H", "quadrupole_coupling_size_MHz": 0.195, "highest_NQR_line_MHz": 0.148}, "H5": {"Vzz_1e21_V_per_m2": 2.82, "asymmetry": 0.04, "isotope": "2H", "quadrupole_coupling_size_MHz": 0.195, "highest_NQR_line_MHz": 0.148}, "H6": {"Vzz_1e21_V_per_m2": 2.78, "asymmetry": 0.08, "isotope": "2H", "quadrupole_coupling_size_MHz": 0.192, "highest_NQR_line_MHz": 0.148}, "H7": {"Vzz_1e21_V_per_m2": 2.84, "asymmetry": 0.05, "isotope": "2H", "quadrupole_coupling_size_MHz": 0.196, "highest_NQR_line_MHz": 0.15}, "H8": {"Vzz_1e21_V_per_m2": 2.76, "asymmetry": 0.06, "isotope": "2H", "quadrupole_coupling_size_MHz": 0.191, "highest_NQR_line_MHz": 0.146}, "H9": {"Vzz_1e21_V_per_m2": 2.84, "asymmetry": 0.04, "isotope": "2H", "quadrupole_coupling_size_MHz": 0.196, "highest_NQR_line_MHz": 0.149}, "H10": {"Vzz_1e21_V_per_m2": 2.85, "asymmetry": 0.04, "isotope": "2H", "quadrupole_coupling_size_MHz": 0.197, "highest_NQR_line_MHz": 0.15}, "H11": {"Vzz_1e21_V_per_m2": 2.73, "asymmetry": 0.07, "isotope": "2H", "quadrupole_coupling_size_MHz": 0.188, "highest_NQR_line_MHz": 0.145}}}, "structure": {"cell": {"a": 8.422, "b": 8.689, "c": 11.94, "alpha": 95.63, "beta": 104.37, "gamma": 102.27}, "sites": [["Mn", "2i", 0.1405, 0.2279, 0.2364], ["C", "2i", 0.0038, 0.5091, 0.665], ["C", "2i", 0.1117, 0.4293, 0.6261], ["C", "2i", 0.1471, 0.5728, 0.3037], ["C", "2i", 0.1624, 0.7532, 0.6477], ["C", "2i", 0.2113, 0.7375, 0.3279], ["C", "2i", 0.2495, 0.518, 0.5974], ["C", "2i", 0.2753, 0.6825, 0.6077], ["C", "2i", 0.3537, 0.803, 0.2943], ["C", "2i", 0.3607, 0.5404, 0.2179], ["C", "2i", 0.3518, 0.6522, 0.9131], ["C", "2i", 0.4272, 0.1559, 0.1242], ["C", "2i", 0.4213, 0.5331, 0.8744], ["C", "2i", 0.4292, 0.7048, 0.2375], ["C", "2i", 0.4361, 0.4236, 0.1654], ["C", "2i", 0.4267, 0.8102, 0.9123], ["N", "2i", 0.0126, 0.7879, 0.9203], ["N", "2i", 0.0245, 0.2906, 0.0083], ["N", "2i", 0.0306, 0.6688, 0.6761], ["N", "2i", 0.0388, 0.0031, 0.2392], ["N", "2i", 0.0523, 0.3621, 0.9365], ["N", "2i", 0.1063, 0.0589, 0.8109], ["N", "2i", 0.2231, 0.4782, 0.2513], ["N", "2i", 0.2452, 0.1228, 0.8566], ["N", "2i", 0.237, 0.0899, 0.535], ["N", "2i", 0.2668, 0.1597, 0.4625], ["N", "2i", 0.3054, 0.2357, 0.3904], ["N", "2i", 0.3613, 0.2697, 0.1628], ["H", "2i", 0.0909, 0.3009, 0.6197], ["H", "2i", 0.1519, 0.8135, 0.372], ["H", "2i", 0.177, 0.8811, 0.6562], ["H", "2i", 0.2381, 0.6204, 0.9411], ["H", "2i", 0.3359, 0.4593, 0.5667], ["H", "2i", 0.36, 0.0341, 0.123], ["H", "2i", 0.3825, 0.7546, 0.5867], ["H", "2i", 0.3623, 0.4092, 0.8734], ["H", "2i", 0.372, 0.9054, 0.9378], ["H", "2i", 0.4063, 0.931, 0.3131], ["H", "2i", 0.4591, 0.245, 0.7887]], "relaxed_in": "r²SCAN+rVV10", "starting_structure": "a measured one from the Crystallography Open Database"}, "ground_state": {"method": "r²SCAN+rVV10", "program": "dft", "energy_above_hull_meV_per_atom": 303, "magnetic_order": "ferromagnetic", "kind_of_order_is_decided_in_this_method": false}, "notes_on_the_results": {"notes": ["By Löwdin's projections, Mn's d orbitals hold 5.14 electrons, and dxy + dx²−y² − (dxz + dyz)/2 − dz² is +0.27, with z along the axis of Vzz. These counts move charge from anions to cations, so they compare only between sites with like neighbours, and to about 0.03 electron. A positive imbalance makes Vzz more positive, but uneven p orbitals, which aren't counted, often outweigh it.", "Where the asymmetry is near 1, Vzz's sign and axis say little.", "The remaining notes are on the crystal's structure and ground state.", "Its volume ends 5% smaller than in the measured structure from which it began. The calculation leaves out thermal and zero-point expansion.", "The magnetic order is undecided, since the lowest states are too close to rank with confidence.", "The gap depends on the order: in r²SCAN+rVV10 and on the same k-points, another state, with opposed spins and no net moment, has a gap that is 0.06 eV wider."]}, "run_times": {"this_property": ["r²SCAN+rVV10 single point with electric field gradients (78 atoms, 64 k-points, spin-polarised): 3.0 min on 16 vCPUs (Intel Xeon).", "r²SCAN+rVV10 single point (78 atoms, 64 k-points, spin-polarised): 5.1 min on 16 vCPUs (Intel Xeon).", "Together these used 2.1 vCPU-hours."]}}